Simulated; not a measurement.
{"formula": "Ba2MgAu3Zn4", "space_group": "P-4m2", "property": "Bader charges", "method": {"name": "r²SCAN, with Bader's analysis of the density", "program": "our DFT code", "known_error": "In our tests on over 100 crystals, our DFT code's and VASP's mean charges of an element differed by 0.01 e in the median, and by about 0.3 e at most, in perchlorates, where our DFT code's match a calculation with all the electrons."}, "notes": ["Sites are numbered by element in the order of the structure's list, and are given only where an element's atoms differ by 0.05 e or more.", "A Bader charge is not an oxidation state: in a salt it's usually smaller, and in an alloy it also counts how the atoms share the space.", "Our own script averages the atoms' charges, and gives any maximum of the density on a bond between two like atoms of a non-metal or metalloid to those atoms.", "Electrons between the atoms, as in an electride, count as an atom's unless the density has a maximum there.", "The values leave out spin–orbit coupling."], "structure": {"cell": {"a": 4.445, "c": 11.657}, "sites": [["Ba", "2g", 0, 0.5, 0.2599], ["Mg", "1a", 0, 0, 0], ["Au", "1b", 0.5, 0.5, 0], ["Au", "2g", 0, 0.5, 0.625], ["Zn", "1c", 0.5, 0.5, 0.5], ["Zn", "1d", 0, 0, 0.5], ["Zn", "2g", 0, 0.5, 0.862]], "relaxed_in": "r²SCAN", "starting_structure": "a calculated one from the Alexandria database"}, "values": {"mean_charges_e": {"Ba": 1.27, "Mg": 1.36, "Au": -1.16, "Zn": -0.1}, "charges_of_unlike_sites_e": {"Au1": -1.3, "Au2": -1.09, "Zn1": 0.26, "Zn2": 0.28, "Zn3": -0.47}, "mean_basin_volumes_Å3": {"Ba": 26.4, "Mg": 9.0, "Au": 29.7, "Zn": 19.8}}, "ground_state": {"method": "r²SCAN", "program": "our DFT code", "energy_above_hull_meV_per_atom": 70, "magnetic_order": "none"}, "run_times": {"this_property": ["Our DFT code, r²SCAN single point with Bader charges (10 atoms, 384 k-points): 44 s on 4 vCPUs (AMD EPYC)."]}}